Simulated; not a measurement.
{"formula": "SrCa2Cu", "space_group": "Cmcm", "property": "plasma frequency and Fermi velocity", "method": {"name": "r²SCAN", "program": "The DFT code and BoltzTraP2 26.3.1", "known_error": "In our tests on 28 metals, its plasma frequencies missed the measured ones by 13% in the median and were mostly too high, most of all in the magnets Fe and FeSn, at 1.7 and 2.6 times the measured."}, "notes": ["BoltzTraP2 interpolated the bands from 344 irreducible k-points. The sums over the Fermi surface are at 300 K, without spin–orbit coupling. The plasma frequency is Drude's, unscreened. All electrons are taken to have one mean free path λ, which isn't calculated. Correlations that make electrons heavier are left out."], "values": {"plasma_frequency_eV": 3.39, "rms_fermi_velocity_1e5_m_per_s": 4.13, "resistivity_times_mean_free_path_1e-16_ohm_m2": 19.0, "lowest_plasma_frequency_eV": 2.96, "highest_plasma_frequency_eV": 3.82, "resistivity_times_mean_free_path_along_best_axis_1e-16_ohm_m2": 15.2, "resistivity_times_mean_free_path_along_worst_axis_1e-16_ohm_m2": 24.5}, "structure": {"cell": {"a": 4.144, "b": 13.435, "c": 10.193}, "sites": [["Sr", "4c", 0, 0.0786, 0.25], ["Ca", "8f", 0, 0.3511, 0.0697], ["Cu", "4c", 0, 0.7566, 0.25]], "relaxed_in": "r²SCAN", "starting_structure": "a calculated one from the Alexandria database"}, "ground_state": {"method": "r²SCAN", "program": "dft", "energy_above_hull_meV_per_atom": 61, "magnetic_order": "none"}, "notes_on_the_results": {"notes": ["The plasma frequency is 3.82 eV along c, 3.34 along b and 2.96 along a, with a root mean square of 3.39. On their own k-mesh, these sums have 0.91 states per eV and atom at the Fermi level.", "The resistivity times λ is 15.2 × 10⁻¹⁶ Ω m² along c, 19.5 along b and 24.5 along a, with a harmonic mean of 19.0."]}, "run_times": {"this_property": ["r²SCAN single point with band energies (8 atoms, 160 k-points, bands at 66 k-points): 38 s on 4 vCPUs (Intel Xeon).", "r²SCAN single point with band energies, 4 runs (8 atoms, 160 k-points): from 19 s (bands at 144 k-points) to 43 s (bands at 344 k-points) on 16 vCPUs (Intel Xeon), summing to 1.9 min.", "BoltzTraP2, band interpolation and Boltzmann transport, 3 runs (8 atoms, 8 bands): from 3 s (66 irreducible k-points) to 5 s (344 irreducible k-points) on 4 vCPUs (Intel Xeon), summing to 11 s.", "Together these used 34 vCPU-minutes."]}}